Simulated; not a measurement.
{"formula": "BaSrPd2In2", "space_group": "P-3m1", "property": "relaxed structure and formation energy", "method": {"name": "r²SCAN", "program": "dft", "known_error": "On alloys and other crystals with few anions or none in our tests, it missed measured formation enthalpies by 0.05 eV per atom and volumes by 1.5% on average. Its competing phases and elements may have used any of our builds. Put on one zero, their energies agreed within 0.13 meV per atom in nine of ten, but about one magnetic run in fifty ended in another state."}, "notes": ["A learned potential took the relaxation's first steps, and DFT finished it. No distortion of lower symmetry was looked for, except any that an order of spins or orbitals brings, so the crystal may be unstable against one.", "The hull is built from a list of measured and predicted phases of these elements, in the same method. Most of those were relaxed by a learned potential and then loosely by DFT, which in a few left the potential's cell as it was.", "In our tests the cohesive energies of 22 transition metals missed by 0.4 eV per atom on average, and a compound carries its elements' errors in proportion.", "The states at the Fermi level are averaged over about 0.1 eV.", "Our list of phases has no other structure of this formula, so none was compared."], "structure": {"cell": {"a": 4.706, "c": 8.934}, "sites": [["Ba", "1a", 0, 0, 0], ["Sr", "1b", 0, 0, 0.5], ["Pd", "2d", "1/3", "2/3", 0.2724], ["In", "2d", "1/3", "2/3", 0.7312]], "relaxed_in": "r²SCAN", "before_relaxation": {"source": "a calculated one from the Alexandria database", "space_group": "P-3m1", "cell": {"a": 4.785, "c": 8.73}, "sites": [["Ba", "1a", 0, 0, 0], ["Sr", "1b", 0, 0, 0.5], ["Pd", "2d", "1/3", "2/3", 0.276], ["In", "2d", "1/3", "2/3", 0.7292]]}}, "values": {"formation_energy_eV_per_atom": -0.621, "energy_above_hull_meV_per_atom": 82, "cohesive_energy_eV_per_atom": 3.43, "band_gap_eV": 0.0, "states_at_fermi_level_per_eV_per_atom": 0.6, "unenhanced_sommerfeld_coefficient_mJ_per_K2_per_mol_of_atoms": 1.41, "density_g_per_cm3": 6.47, "volume_Å3_per_atom": 28.55, "magnetic_order": "none", "dimensions_of_bonding": 3, "is_polar": false, "nearest_neighbours_Å": {"Pd–In": 2.72, "Sr–Pd": 3.39, "Ba–In": 3.63}, "neighbours": {"Ba": "6 In at 3.63 Å and 6 Pd at 3.65 Å", "Sr": "6 Pd at 3.39 Å and 6 In at 3.41 Å", "Pd": "3 In at 2.72 Å, 3 Sr at 3.39 Å and 3 Ba at 3.65 Å", "In": "3 Pd at 2.72 Å, 3 Sr at 3.41 Å and 3 Ba at 3.63 Å"}, "lowest_mixture_of_other_formulas": [{"formula": "BaPdIn", "space_group": "C2/m", "share_of_atoms": 0.5, "formation_energy_eV_per_atom": -0.687, "structure_is_from": "Alexandria"}, {"formula": "SrPdIn", "space_group": "Pnma", "share_of_atoms": 0.5, "formation_energy_eV_per_atom": -0.72, "structure_is_from": "the Materials Project"}], "energy_above_that_mixture_meV_per_atom": 82}, "notes_on_the_results": {"notes": ["The formation energy is relative to bcc Ba, fcc Sr (ferromagnetic in r²SCAN, unlike the real metal; the moments lower that metal by about 8 meV per Sr atom), fcc Pd (ferromagnetic in r²SCAN, unlike the real metal; the moments lower that metal by about 10 meV per Pd atom) and tetragonal In.", "No lower state came from starting with parallel spins."]}, "run_times": {"relaxation_and_ground_state": ["The learned potential PET-MAD, first guess at the structure, which DFT may not use (6 atoms): 9 s on 4 vCPUs (Intel Xeon).", "r²SCAN single point, 5 runs (6 atoms): from 8 s (243 k-points, light settings) to 15 s (576 k-points) on 4 vCPUs (AMD EPYC), summing to 54 s.", "r²SCAN relaxation (6 atoms, 243 k-points, 5 steps): 17 s on 4 vCPUs (AMD EPYC).", "r²SCAN single point with band energies (6 atoms, 375 k-points, bands at 161 k-points): 26 s on 4 vCPUs (AMD EPYC).", "Together these used 7.1 vCPU-minutes."]}}